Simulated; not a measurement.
{"formula": "Sn(SeO3)2", "space_group": "Pa-3", "property": "band gap under pressure", "method": {"name": "r²SCAN, from cells of slightly less and more volume with the shape and atoms relaxed, at 0 K", "program": "dft", "known_error": "In our tests of r²SCAN on nine mostly stiff crystals without moments, the gap's dE/d ln V was on average 1.0 eV from the measured one and its dE/dP 7 meV per GPa, though a soft crystal's error per GPa can be many times that."}, "notes": ["The slopes leave out spin–orbit coupling, which can change them.", "The remaining notes are on the crystal's structure and ground state.", "The gap in r²SCAN is typically 20 to 30% too narrow, by our tests."], "caution": "Some of these results are doubtful; see the notes after them.", "values": {"gap_slope_with_pressure_meV_per_GPa": 126, "gap_slope_with_log_volume_eV": -5.17, "least_direct_gap_slope_with_log_volume_eV": null, "hydrostatic_bulk_modulus_GPa": 41.2}, "structure": {"cell": {"a": 8.226}, "sites": [["Sn", "4a", 0, 0, 0], ["Se", "8c", 0.3332, 0.3332, 0.3332], ["O", "24d", 0.0332, 0.7446, 0.465]], "relaxed_in": "r²SCAN", "starting_structure": "a calculated one from the Materials Project"}, "ground_state": {"method": "r²SCAN", "program": "dft", "energy_above_hull_meV_per_atom": 0, "band_gap_eV": 3.69, "band_gap_with_spin_orbit_eV": 3.69, "magnetic_order": "none"}, "notes_on_the_results": {"notes": ["With 2% less and more volume (steps of 0.02 in ln V), and the shape and atoms relaxed, the pressure changes by +0.87 and −0.78 GPa, which is a bulk modulus of 41.2 GPa.", "The r²SCAN gap changes by +101 meV when squeezed and by −105 meV when stretched, so dE/d ln V is −5.17 eV and dE/dP is 125.6 meV per GPa.", "The least direct gap changes by +84 meV when squeezed and by −127 meV when stretched. Those make no single slope. The squeezed side alone gives a dE/d ln V of −4.19 eV and the stretched side −6.34, and neither counts as a result."]}, "run_times": {"this_property": ["r²SCAN relaxation in a fixed cell, 3 runs (36 atoms, 5×5×5 k-mesh): from 16 s (2 steps) to 89 s (5 steps) on 16 vCPUs, summing to 2.2 min.", "r²SCAN single point with band energies, 3 runs (36 atoms, 3×3×3 k-mesh, bands at 8 k-points): 6 to 11 s each on 16 vCPUs (AMD EPYC), summing to 24 s.", "Together these used 42 vCPU-minutes."]}}